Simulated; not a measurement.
{"formula": "Nb9VO25", "space_group": "I-4", "property": "second-order optical susceptibility", "method": {"name": "r²SCAN perturbation theory to third order, for the electrons at low frequency with the ions held", "program": "The DFT code, with our own scripts for the figures over directions", "known_error": "In our tests on 17 crystals with gaps over 1.5 eV in r²SCAN, a main entry was typically 15% from the one measured with infrared light and at worst 3 times it, in NaNO₂, and small entries were far rougher."}, "notes": ["The response has local fields but no excitons, and keeps r²SCAN's own gap, which is about 2.6 eV on its k-mesh, though a mesh can miss the band edges.", "d is half of χ⁽²⁾, in Voigt's notation with x, y and z along a, b and c. Symmetry, and Kleinman's at low frequency, gives the entries that aren't listed, and all change sign in the inverted crystal.", "A powder's d is Kurtz and Perry's root mean square over orientations, which ignores phase matching. The largest d is a size, without its sign.", "Miller's ratio is the powder's d over the cube of the mean linear susceptibility.", "The remaining notes are on the crystal's structure and ground state.", "In our tests on thirteen oxides of pentavalent V, the gap in r²SCAN was from 13% narrower than the measured one to 30% wider, and more often wider."], "caution": "Some of these results are doubtful; see the notes after them.", "values": {"powder_d_pm_per_V": 1.15, "largest_d_with_pump_and_harmonic_polarised_alike_pm_per_V": 1.58, "light_polarised_for_that_d": "at θ = 55° from z and φ = 35° from x", "d_pm_per_V": {"d14": -1.28, "d31": -0.49}, "refractive_indices_for_light_polarised": {"across c": 2.312, "along c": 2.282}, "miller_ratio_pm_per_V": 0.015}, "structure": {"cell": {"a": 15.79, "c": 3.818}, "sites": [["Nb", "2a", 0, 0, 0], ["Nb", "8g", 0.106, 0.2183, 0.0002], ["Nb", "8g", 0.1161, 0.6752, 0.992], ["V", "2c", 0, 0.5, 0.25], ["O", "2b", 0, 0, 0.5], ["O", "8g", 0.012, 0.7204, 0.9924], ["O", "8g", 0.0515, 0.116, 0.0013], ["O", "8g", 0.055, 0.4271, 0.4894], ["O", "8g", 0.112, 0.2513, 0.4979], ["O", "8g", 0.1473, 0.6584, 0.5012], ["O", "8g", 0.1764, 0.783, 0.0076]], "relaxed_in": "r²SCAN", "starting_structure": "a calculated one from the Materials Project"}, "ground_state": {"method": "r²SCAN", "program": "dft", "energy_above_hull_meV_per_atom": 0, "magnetic_order": "none"}, "notes_on_the_results": {"notes": ["A vibration at Γ is imaginary, at 137i cm⁻¹, so in r²SCAN the crystal would distort, unless zero-point motion or heat holds it. The values are for the structure as it stands."]}, "run_times": {"this_property": ["r²SCAN DFPT Raman tensors and χ⁽²⁾ with their ground state (35 atoms, 24 k-points, 81-point k-mesh for the density and further k-points of its own for the field's response): 5.0 min on 16 vCPUs (AMD EPYC)."]}}